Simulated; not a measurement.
{"formula": "AgCuNpCl6", "space_group": "P-31c", "property": "magnetic ground state among collinear orders", "method": {"name": "r²SCAN+U+rVV10 (U = 3 eV on Cu)", "program": "dft", "known_error": "It can choose the wrong order, or give one to a crystal that really has none, and on three antiferromagnets of divalent Cu in our tests, r²SCAN with a U made the strongest coupling 1.3 to 1.9 times the measured one."}, "notes": ["The moments are spins alone, and a site's is that within a sphere whose radius is about 0.4 of its atom's shortest bond.", "The values with spin–orbit coupling rest on a further run, with no atom moved and the spins started along c. All the others leave it out. A small change in an actinide's spin doesn't show that the coupling matters little.", "A partly filled 5f shell has several states in r²SCAN, and a calculation can end in one that is up to 0.1 eV per atom above the lowest, with another gap and another ranking of the magnetic orders.", "The moments on neptunium are the spins alone, without the orbital moment, which opposes the spin and is usually as large or larger. The real moments on neptunium, and their order, may be quite different, or they may vanish.", "r²SCAN puts the filled 5f levels of neptunium too high and the empty ones too low, so the real gap may be much wider than r²SCAN's, as it was by 1.5 to 2 eV in our tests of three dioxides."], "caution": "Some of these results are doubtful; see the notes after them.", "values": {"magnetic_order": "ferromagnetic", "kind_of_order_is_decided_in_this_method": false, "net_moment_μB_per_formula_unit": 3.0, "magnetisation_T": 0.16, "site_moments_μB": {"Np": 2.89}, "with_spin_orbit": {"sizes_of_spin_moments_μB": {"Np": 2.74}, "net_spin_moment_μB_per_formula_unit": 2.87}, "without_it_on_the_same_k_points": {"sizes_of_spin_moments_μB": {"Np": 2.89}, "net_spin_moment_μB_per_formula_unit": 3.0}, "list_of_orders": [{"order": "parallel spins", "energy_meV_per_magnetic_atom": 0}, {"order": "spins opposed in none of the Np–Np pairs at 6.41 Å and half at 7.13 Å", "energy_meV_per_magnetic_atom": 0.2}, {"order": "spins opposed in 2/3 of the Np–Np pairs at 6.41 Å and half at 7.13 Å", "energy_meV_per_magnetic_atom": 0.2}, {"order": "spins opposed in 2/3 of the Np–Np pairs at 6.41 Å and 2/3 at 7.13 Å", "energy_meV_per_magnetic_atom": 0.2}]}, "structure": {"cell": {"a": 6.412, "c": 12.179}, "sites": [["Ag", "2b", 0, 0, 0], ["Cu", "2c", "1/3", "2/3", 0.25], ["Np", "2d", "2/3", "1/3", 0.25], ["Cl", "12i", 0.0102, 0.3504, 0.1274]], "relaxed_in": "r²SCAN+U+rVV10 (U = 3 eV on Cu)", "starting_structure": "a calculated one from the Alexandria database"}, "ground_state": {"method": "r²SCAN+U+rVV10", "program": "dft", "energy_above_hull_meV_per_atom": 16}, "notes_on_the_results": {"notes": ["By their coarse meshes of k-points, the list's energies can be several meV off.", "The lowest orders that were compared lie within 1 meV per magnetic atom of each other, so in this method the crystal would order only below about 10 K, if at all, unless other pairs of spins couple more strongly.", "The magnetic order is undecided, since the lowest states are too close to rank with confidence. One of them has opposed spins and no net moment, and the values are for another.", "This is the lowest state found from seven collinear starts. The list's distances and energies, per Np, are from rougher runs with fewer k-points, on the structure relaxed from parallel spins. In the rougher runs, an opposed order at +0.2 meV per Np has a gap in r²SCAN+U+rVV10 that is 0.10 eV wider than parallel spins'. The list leaves out further states, from +0.2 up."]}}